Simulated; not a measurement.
{"formula": "FeGaF6", "space_group": "R-3", "property": "electronic permittivity and Born charges", "method": {"name": "HSE06 perturbation theory, with the ions held, on the structure from r²SCAN+U (U = 2.5 eV on Fe), in its magnetic order and averaged over that order's domains", "program": "dft", "known_error": "In our tests of HSE06 on 15 magnetic insulators, beside four in which it gave no value or didn't finish, the electronic permittivity was typically 6% from the measured one, and no crystal's mean error was much over 10%, except in two compounds of Eu, whose values were 20 and 51% too high."}, "notes": ["The indices and the reflectance, at normal incidence, hold well below the gap and above the vibrations, and the polarisability is by Clausius and Mossotti's relation. A single permittivity is a mean over directions, and the single index and the reflectance follow from the mean electronic permittivity. The principal indices are listed lowest first, and the birefringence is their spread.", "Tensors have x along a and y in the plane of a and b, and a Born tensor is that of the atom at its site's listed position, with a row for each direction of the field.", "The structure's stability wasn't tested in HSE06.", "The remaining notes are on the crystal's structure and ground state.", "In our tests on five chlorides and bromides, the gap in r²SCAN with a U was up to 1.5 eV too narrow. We have tested no fluoride, whose gap may be several eV too narrow.", "r²SCAN+U can choose the wrong magnetic order, or give one to a crystal that really has none."], "values": {"electronic_permittivity": 2.35, "refractive_index": 1.53, "principal_refractive_indices": [1.527, 1.527, 1.542], "birefringence": 0.015, "reflectance_below_the_gap": 0.044, "electronic_polarisability_Å3_per_formula_unit": 7.14, "electronic_permittivity_tensor": [[2.33, 0, 0], [0, 2.33, 0], [0, 0, 2.38]], "born_charges_e": [{"site": "Fe", "mean": 3.55, "tensor": [[3.52, -0.3, 0], [0.3, 3.52, 0], [0, 0, 3.63]]}, {"site": "Ga", "mean": 3.46, "tensor": [[3.39, 0.43, 0], [-0.43, 3.39, 0], [0, 0, 3.59]]}, {"site": "F", "mean": -1.17, "tensor": [[-1.4, -0.34, 0.6], [-0.3, -0.91, 0.3], [0.6, 0.31, -1.2]]}]}, "structure": {"cell": {"a": 5.016, "c": 13.287}, "sites": [["Fe", "3a", 0, 0, 0], ["Ga", "3b", 0, 0, 0.5], ["F", "18f", 0.005, 0.3865, 0.2489]], "relaxed_in": "r²SCAN+U (U = 2.5 eV on Fe)", "starting_structure": "a calculated one from the Alexandria database"}, "ground_state": {"method": "r²SCAN+U", "program": "dft", "energy_above_hull_meV_per_atom": 7, "magnetic_order": "antiferromagnetic"}, "run_times": {"this_property": ["HSE06 single point (16 atoms, 18 k-points, spin-polarised): 32 s on 16 vCPUs (AMD EPYC).", "HSE06 DFPT permittivity and Born charges with their ground state (16 atoms, 18 k-points, further k-points of its own for the field's response, spin-polarised): 4.4 min on 16 vCPUs (Intel Xeon).", "Together these used 79 vCPU-minutes."]}}